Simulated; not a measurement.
{"formula": "ZnGa2S4", "space_group": "I-4", "property": "piezoelectric response", "method": {"name": "r²SCAN, from the Berry phases and stresses of strained cells, the Born charges and the vibrations at Γ, at 0 K", "program": "dft", "known_error": "In our tests of r²SCAN on three crystals like wurtzite, d₃₃ was 2 to 20% from the measured one, and a soft crystal's coefficients, or those whose electrons' and atoms' parts largely cancel, can be much further off."}, "notes": ["The coefficients are the independent ones of one domain, in Voigt's notation, with x along a and y in the plane of a and b. e is for a held strain, and d for a free crystal.", "The remaining notes are on the crystal's structure and ground state.", "The gap in r²SCAN is typically 20 to 30% too narrow, by our tests."], "caution": "Some of these results are doubtful; see the notes after them.", "structure": {"cell": {"a": 5.312, "c": 10.394}, "sites": [["Zn", "2a", 0, 0, 0], ["Ga", "2b", 0, 0, 0.5], ["Ga", "2c", 0, 0.5, 0.25], ["S", "8g", 0.241, 0.2503, 0.6301]], "relaxed_in": "r²SCAN", "starting_structure": "a calculated one from the Materials Project"}, "values": {"largest_longitudinal_e_C_per_m2": 0.15, "largest_longitudinal_d_pC_per_N": 1.6, "largest_shear_d_pC_per_N": 3.5, "size_of_hydrostatic_d_pC_per_N": 0.0, "largest_longitudinal_g_mV_m_per_N": 21.3, "largest_thickness_coupling_k2_percent": 0.2, "largest_shear_thickness_coupling_k2_percent": 0.5, "largest_clamped_film_e31f_C_per_m2": 0.15, "largest_harvesting_figure_GPa": 0.3, "e_C_per_m2": {"e14": 0.11, "e15": 0.01, "e31": 0.0, "e36": 0.15}, "d_pC_per_N": {"d14": 2.5, "d15": 0.2, "d31": -0.1, "d36": 3.5}, "elastic_constants_GPa": {"C11": 74.9, "C12": 35.9, "C13": 40.1, "C33": 81.7, "C44": 44.8, "C66": 44.3, "C16": 1.0}}, "ground_state": {"method": "r²SCAN", "program": "dft", "energy_above_hull_meV_per_atom": 0, "magnetic_order": "none"}, "notes_on_the_results": {"notes": ["The longitudinal e is largest in size along (x, y, z) = (0.58, 0.58, 0.58), at +0.15 C/m². Of that, −0.66 comes from the electrons with the atoms held, and +0.81 from the atoms' shifts, to which the vibration at 323 cm⁻¹ (64% S and 35% Ga, by kinetic energy) gives +0.45.", "A plate's most nearly longitudinal thickness vibration has a coupling k² of up to 0.2%, with the plate's normal along (x, y, z) = (0.60, 0.56, 0.57). Along it, the static permittivity with the cell held is 8.6, and the stiffness against stretching is 111 GPa. A shear thickness vibration's k² is up to 0.5%, with the normal along (x, y, z) = (0.71, 0.00, 0.70).", "In a film that its substrate holds in the plane, the transverse coefficient e₃₁,f, which is the charge on its faces for a stretch in the plane, is up to 0.15 C/m² in size, with the film's normal along c. The harvesting figure e₃₁,f²/ε is up to 0.3 GPa, with the normal along c, where the film's relative permittivity is 8.9.", "In size, the largest longitudinal d is 1.6 pC/N, along (x, y, z) = (0.58, 0.58, 0.58). The largest voltage coefficient g of a plate with electrodes on its faces, which is d over the free crystal's permittivity, both along its normal, is 21.3 mV m/N, along (x, y, z) = (0.58, 0.58, 0.57). The largest shear coefficient of any cut is 3.5 pC/N in size, with the field along c, and the shear in the plane normal to the field. The crystal isn't polar, so an equal pressure on all sides gives no polarisation.", "The electrons' and the atoms' parts largely cancel, so e and the figures that follow from it are rough."]}, "run_times": {"this_property": ["r²SCAN DFPT Γ-point phonons, permittivity and Born charges with their ground state (7 atoms, 5×5×5 k-mesh, 6×6×6 k-mesh for the field's response in a reduced basis): 47 s on one H100 GPU.", "r²SCAN single point with Berry-phase polarisation, 5 runs (7 atoms, 5×5×5 k-mesh): 18 to 32 s each on 4 vCPUs (Intel Xeon), summing to 2.1 min.", "Together these used 8.6 vCPU-minutes and 47 s of an H100."]}}